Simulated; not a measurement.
{"formula": "Li9V5Si2O16", "space_group": "P-1", "property": "magnetic ground state among collinear orders", "method": {"name": "r²SCAN+U (U = 1 eV on V)", "program": "dft", "known_error": "On oxides and halides with a U in our tests, it told rightly whether a magnet has a net moment or is an antiferromagnet in 158 of 184, missed measured ordered moments by 0.3 μB on average, and gave an order to 10 of 11 that really have none. Its competing phases and elements may have used any of our builds. Put on one zero, their energies agreed within 0.13 meV per atom in nine of ten, but about one magnetic run in fifty ended in another state."}, "notes": ["The moments are spins alone, and a site's is that within a sphere whose radius is about 0.4 of its atom's shortest bond.", "A label such as V1 counts that element's sites, in the structure's order.", "In our tests on oxides, the gap in r²SCAN with a U missed measured ones by 0.5 eV on average, and was about as often too wide as too narrow."], "caution": "Some of these results are doubtful; see the notes after them.", "values": {"magnetic_order": "antiferromagnetic", "kind_of_order_is_decided_in_this_method": true, "net_moment_μB_per_formula_unit": 0.0, "site_moments_μB": {"V1": [1.45, -1.45], "V2": [1.44, -1.44], "V3": [1.51, -1.51]}, "list_of_orders": [{"order": "the ground state's order (spins opposed in none of the V2–V3 pairs at 2.87 Å, none of the V1–V3 pairs at 2.91 Å, all at 2.95 Å, all of the V2–V3 pairs at 5.01 Å and none of the V2–V2 pairs at 5.47 Å)", "energy_meV_per_magnetic_atom": -34}, {"order": "spins opposed in none of the V2–V3 pairs at 2.87 Å, none of the V1–V3 pairs at 2.91 Å, all at 2.95 Å, all of the V2–V3 pairs at 5.01 Å and all of the V2–V2 pairs at 5.47 Å", "energy_meV_per_magnetic_atom": -33}, {"order": "spins opposed in none of the V2–V3 pairs at 2.87 Å, none of the V1–V3 pairs at 2.91 Å, all at 2.95 Å, none of the V2–V3 pairs at 5.01 Å and none of the V2–V2 pairs at 5.47 Å", "energy_meV_per_magnetic_atom": -33}, {"order": "spins opposed in all of the V2–V3 pairs at 2.87 Å, half of the V1–V3 pairs at 2.91 Å, half at 2.95 Å, all of the V2–V3 pairs at 5.01 Å and all of the V2–V2 pairs at 5.47 Å", "energy_meV_per_magnetic_atom": -27}, {"order": "parallel spins", "energy_meV_per_magnetic_atom": 0}]}, "structure": {"cell": {"a": 5.005, "b": 5.03, "c": 11.115, "alpha": 80.54, "beta": 85.6, "gamma": 80.62}, "sites": [["Li", "1a", 0, 0, 0], ["Li", "2i", 0.2449, 0.1839, 0.3066], ["Li", "2i", 0.2445, 0.4244, 0.0598], ["Li", "2i", 0.2521, 0.9374, 0.5605], ["Li", "2i", 0.2666, 0.6844, 0.8246], ["V", "1g", 0, 0.5, 0.5], ["V", "2i", 0.0025, 0.2441, 0.7613], ["V", "2i", 0.504, 0.3756, 0.6295], ["Si", "2i", 0.496, 0.8771, 0.1167], ["O", "2i", 0.1296, 0.5774, 0.6556], ["O", "2i", 0.1245, 0.8276, 0.4005], ["O", "2i", 0.1621, 0.058, 0.1523], ["O", "2i", 0.1685, 0.3187, 0.9009], ["O", "2i", 0.3748, 0.2928, 0.4672], ["O", "2i", 0.3822, 0.5731, 0.2007], ["O", "2i", 0.393, 0.0462, 0.7406], ["O", "2i", 0.4001, 0.821, 0.9724]], "relaxed_in": "r²SCAN+U (U = 1 eV on V)", "starting_structure": "a calculated one from the Materials Project"}, "ground_state": {"method": "r²SCAN+U", "program": "dft", "energy_above_hull_meV_per_atom": 46}, "notes_on_the_results": {"notes": ["By their coarse meshes of k-points, the list's energies can be several meV off.", "Spins are parallel out to 2.88 Å, and opposed in half of the V2–V3 pairs at 2.92 Å and in all of the V1–V3 pairs at 2.93 Å.", "This is the lowest state found from 40 collinear starts. The list's distances and energies, per V, are from rougher runs with fewer k-points, on the structure relaxed from parallel spins. With the two compared states relaxed and with the full k-points, this state lies 47 meV per V below parallel spins. The list leaves out further states, from −33 up.", "The electrons with a U may settle in several states, and this is the lowest that a search found in this cell."]}}